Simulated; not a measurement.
{"formula": "CrVMoO6", "space_group": "P4_2nm", "property": "magnetic ground state among collinear orders", "method": {"name": "r²SCAN+U (U = 1 eV on Cr, 1 eV on V and 2.7 eV on Mo)", "program": "dft", "known_error": "On oxides and halides with a U in our tests, it told rightly whether a magnet has a net moment or is an antiferromagnet in 158 of 184, missed measured ordered moments by 0.3 μB on average, and gave an order to 10 of 11 that really have none. Its competing phases and elements may have used any of our builds. Put on one zero, their energies agreed within 0.13 meV per atom in nine of ten, but about one magnetic run in fifty ended in another state."}, "notes": ["The moments are spins alone, and a site's is that within a sphere whose radius is about 0.4 of its atom's shortest bond. That holds only a third to three quarters of a 4d or 5d ion's spin.", "A label such as O2 counts that element's sites, in the structure's order.", "The gap in r²SCAN+U may be too narrow, but a U on Mo or W can also open a gap in a crystal that is really a metal."], "caution": "Some of these results are doubtful; see the notes after them.", "values": {"magnetic_order": "ferromagnetic", "kind_of_order_is_decided_in_this_method": true, "net_moment_μB_per_formula_unit": 5.0, "magnetisation_T": 0.63, "site_moments_μB": {"Cr": 2.39, "V": 0.93, "Mo": 0.64, "O2": -0.05, "O3": -0.05}, "list_of_orders": [{"order": "parallel spins", "energy_meV_per_magnetic_atom": 0}, {"order": "spins opposed in none of the Mo–V pairs at 3.00 Å, none of the Cr–Mo pairs at 3.06 Å, 1/4 of the Cr–V pairs at 3.53 Å, 1/4 of the Mo–V pairs at 3.55 Å and half of the Cr–Cr pairs at 4.51 Å", "energy_meV_per_magnetic_atom": 14.4}, {"order": "spins opposed in none of the Mo–V pairs at 3.00 Å, all of the Cr–Mo pairs at 3.06 Å, none of the Cr–V pairs at 3.53 Å, all of the Mo–V pairs at 3.55 Å and none of the Cr–Cr pairs at 4.51 Å", "energy_meV_per_magnetic_atom": 19.5}, {"order": "spins opposed in all of the Mo–V pairs at 3.00 Å, all of the Cr–Mo pairs at 3.06 Å, all of the Cr–V pairs at 3.53 Å, none of the Mo–V pairs at 3.55 Å and none of the Cr–Cr pairs at 4.51 Å", "energy_meV_per_magnetic_atom": 29}, {"order": "Cr and V opposed to Mo (spins opposed in all of the Mo–V pairs at 3.00 Å, all of the Cr–Mo pairs at 3.06 Å, none of the Cr–V pairs at 3.53 Å, all of the Mo–V pairs at 3.55 Å and none of the Cr–Cr pairs at 4.51 Å) (0.5 μB on Mo)", "energy_meV_per_magnetic_atom": 42}, {"order": "Cr opposed to Mo (spins opposed in none of the Mo–V pairs at 3.00 Å, all of the Cr–Mo pairs at 3.06 Å, all of the Cr–V pairs at 3.53 Å, none of the Mo–V pairs at 3.55 Å and none of the Cr–Cr pairs at 4.51 Å)", "energy_meV_per_magnetic_atom": 54}]}, "structure": {"cell": {"a": 4.512, "c": 9.121}, "sites": [["Cr", "2a", 0, 0, 0], ["V", "2a", 0, 0, 0.3356], ["Mo", "2a", 0, 0, 0.665], ["O", "4c", 0.1946, 0.1946, 0.498], ["O", "4c", 0.1992, 0.1992, 0.1681], ["O", "4c", 0.2032, 0.2032, 0.8344]], "relaxed_in": "r²SCAN+U (U = 1 eV on Cr, 1 eV on V and 2.7 eV on Mo)", "starting_structure": "a calculated one from the Alexandria database"}, "ground_state": {"method": "r²SCAN+U", "program": "dft", "energy_above_hull_meV_per_atom": 0}, "notes_on_the_results": {"notes": ["By their coarse meshes of k-points, the list's energies can be several meV off.", "This is the lowest state found from 29 collinear starts. The list's distances and energies, per Cr or V or Mo atom, are from rougher runs with fewer k-points, on the structure relaxed from parallel spins. With the two compared states relaxed and with the full k-points, the best other state of short period (spins opposed in none of the Mo–V pairs at 3.00 Å, all of Cr–Mo at 3.06 Å, none of Cr–V at 3.53 Å, all of Mo–V at 3.55 Å and none of Cr–Cr at 4.51 Å) lies 17.4 meV per Cr or V or Mo atom higher. An order that turns over less often, as with two layers up and two down, or unevenly, as with one spin in four, lies closer to parallel spins, at +14.4 meV per Cr or V or Mo atom in the rougher runs, but isn't counted as the best other state. The gap depends on the magnetic order: on the k-points of the final runs in r²SCAN+U, an order with opposed spins at +17.4 meV per Cr or V or Mo atom has a gap about 0.3 eV wider than the given order's. The list leaves out further states, from +24 up.", "The electrons with a U may settle in several states, and this is the lowest that a search found in this cell."]}}